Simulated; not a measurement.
{"material": "amorphous Ta₆₇Ge₃₃ oxide", "nominal_atomic_percent": {"Ge": 9.9, "O": 70.01, "Ta": 20.09}, "how_its_cells_were_made": "The learned potential PET-MAD-S 1.6 cooled 6 melts of about 100 atoms (starting temperature 4100 to 4400 K) at 91 to 97 K/ps, with its pressure corrected to DFT's, to 45% of their starting temperature, and then to 300 K in a few ps. VASP, in r²SCAN+rVV10 without spin, then relaxed each glass's atoms and volume at 0 K. Springs kept the hot anions from pairing. So fast a quench leaves more disorder than a real glass has, and the composition may really crystallise or unmix.", "cell": "Number 5 of 6. One cell's values scatter about the glass's.", "atoms_in_the_cell": {"Ge": 10, "O": 70, "Ta": 20}, "structure": {"method": "A learned potential's quench, last relaxed in r²SCAN+rVV10 by our DFT code.", "cubic_cell_side_angstrom": 11.078, "positions_angstrom": {"Ge": [[4.35, 6.23, 10.99], [6.25, 0.06, 1.18], [8.49, 8.16, 9.01], [3.65, 4.35, 8.66], [6.61, 5.44, 2.05], [2.66, 8.65, 0.75], [4.76, 6.62, 4.56], [5.83, 8.91, 10.24], [6.69, 2.38, 6.83], [4.64, 1.39, 4.75]], "O": [[3.72, 1.16, 6.21], [0.89, 4.05, 4.91], [7.35, 3.93, 7.11], [0.18, 1.53, 5.53], [8.23, 9.64, 8.15], [4.4, 8.31, 4.36], [9.06, 2.62, 3.98], [4.05, 2.13, 3.26], [10.38, 0.58, 3.29], [6.63, 1.42, 2.34], [8.11, 1.39, 6.89], [6.67, 6.99, 1.16], [10.14, 9.21, 4.54], [9.33, 1.47, 9.14], [1.42, 9.93, 6.22], [0.37, 9.2, 8.54], [3.31, 5.63, 4.55], [6.2, 3.81, 2.73], [4.27, 10.86, 4.02], [6.06, 10.81, 6.56], [6.04, 2.32, 5.19], [9.95, 7.35, 9.39], [9.95, 7.74, 6.69], [1.8, 10.64, 3.88], [5.3, 10.1, 9.11], [1.53, 1.91, 2.96], [0.69, 2.41, 8.06], [9.94, 10.91, 6.6], [7.6, 8.65, 10.46], [10.44, 6.74, 3.76], [3.24, 2.79, 9.42], [2.83, 0.13, 8.56], [3.15, 5.41, 10.0], [7.79, 10.38, 1.97], [0.42, 3.29, 11.01], [0.27, 5.31, 8.5], [7.99, 7.86, 3.34], [3.75, 9.54, 6.83], [1.91, 7.93, 4.61], [5.61, 1.84, 8.11], [5.27, 4.83, 8.3], [8.71, 3.83, 10.29], [7.11, 0.37, 10.74], [5.11, 7.37, 9.88], [10.7, 5.78, 0.49], [4.6, 0.88, 1.14], [9.52, 8.09, 1.24], [10.71, 3.79, 2.43], [2.74, 9.02, 10.13], [2.61, 4.29, 7.27], [6.05, 6.16, 3.56], [1.0, 8.36, 1.21], [7.97, 0.1, 4.58], [1.42, 5.97, 2.56], [3.56, 7.2, 1.12], [9.95, 3.46, 6.73], [8.33, 4.99, 1.71], [7.43, 6.9, 8.37], [9.02, 2.03, 1.07], [2.02, 0.85, 0.62], [8.01, 6.07, 5.74], [5.72, 9.42, 0.88], [3.28, 3.27, 1.08], [6.33, 2.77, 11.07], [5.23, 4.99, 0.82], [5.33, 6.49, 6.2], [3.15, 9.87, 1.85], [0.62, 6.05, 6.22], [7.68, 8.73, 5.67], [2.1, 7.52, 7.81]], "Ta": [[3.07, 9.49, 5.01], [1.49, 6.11, 4.44], [10.13, 1.7, 7.38], [0.18, 7.2, 7.91], [4.55, 0.24, 7.77], [0.09, 10.65, 4.99], [8.1, 2.0, 10.52], [0.04, 2.64, 3.84], [8.98, 7.5, 4.99], [7.88, 10.41, 6.43], [2.1, 2.56, 10.92], [0.69, 4.17, 7.07], [5.21, 2.87, 1.49], [8.49, 1.09, 3.14], [2.87, 0.61, 2.39], [6.68, 5.69, 7.19], [9.77, 4.15, 0.77], [7.76, 8.46, 1.63], [2.16, 9.38, 8.32], [11.0, 7.0, 1.85]]}}, "density": {"method": "The volume that VASP's r²SCAN+rVV10 gave after the learned potential's quench.", "known_error": "It was 4% from the measured density (root mean square) in 45 oxide glasses and dense films.", "g_per_cm3": 6.68}, "thermal_conductivity": {"method": "Calculated by the harmonic theory of Allen and Feldman, in r²SCAN+rVV10 without spin, by our plane-wave PAW DFT code. That relaxed the cell's atoms again at its volume, to 0.003 eV/Å, and found its force constants by perturbation theory, at 500 eV and Γ. They were interpolated to 4×4×4 wavevectors, with the long-ranged forces of the Born charges. A mode's diffusivity sums its couplings to the others by the heat flux, and we gave that sum's delta function a Gaussian's standard deviation of 1.1 meV, which is four spacings of the lower half of the modes. The modes have Bose–Einstein statistics, and the structure is frozen at every temperature. Anharmonicity, the long free paths of sound waves, any electrons' heat and a film's interfaces are left out.", "known_error": "It usually reads low, and it failed its check on films. For about 55 bulk oxide glasses at room temperature, it gave a median 0.8 of the measured value, and 0.65 to 1.1 for eight in ten. About a quarter of those were measured as diffusivities, which we multiplied by our own heat capacities. For 19 oxide and nitride films the median was 0.8 too, but that range was 0.5 to 1.6, and it predicted the changes between one laboratory's films no better than assuming none. In–Zn and In–Ga–Zn oxides read 0.45 to 0.75, and no oxide of Hf or Zr could be checked. Other temperatures are nearly unchecked, and the cold values can be much lower still, as Si₃N₄'s was at 100 K.", "at_300_k_w_per_m_k": 0.659, "along_x_y_and_z_at_300_k_w_per_m_k": [0.708, 0.674, 0.593], "by_temperature_w_per_m_k": {"100 K": 0.345, "150 K": 0.463, "200 K": 0.548, "250 K": 0.611, "300 K": 0.659, "400 K": 0.721, "500 K": 0.758, "600 K": 0.782}}, "dielectric_response": {"method": "Perturbation theory in r²SCAN+rVV10 by our DFT code, on a shifted 2×2×2 mesh, with the ions' part from the harmonic modes at Γ. One soft mode can dominate that part in a cell.", "known_error": "These weren't themselves checked against measurements. In 356 oxide cells both constants were a median 2% above those of a method in VASP, whose static constant erred by about 25% against measured oxides. That one was 1.6 to 1.8 times too high for five of nine films with much La or Zr, and only 0.4 to 0.6 of the four highest measured constants, those of Nb₂O₅, SrTa₂O₆, LaLuO₃ and a bismuth borate.", "electronic_dielectric_constant": 3.89, "static_dielectric_constant": 14.5, "mean_born_charges_e": {"Ge": 3.89, "O": -2.24, "Ta": 5.89}}, "run_times": ["r²SCAN+rVV10 relaxation, perturbation theory with a field and Allen–Feldman sums in our DFT code (100 atoms): 619 s on 16 vCPUs (AMD EPYC)."]}